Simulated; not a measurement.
{"fragment": "SiCl2OCH3", "formula": "SiCH3OCl2", "face": "TaSi₂(10-12)", "about": "Part of a network of reactions for the thermal atomic layer deposition of TaSi2 on itself. The slab was cut from the crystal at rev-vdW-DF2's lattice (a = 4.800, c = 6.586 Å), and is 7.6 Å thick, with its lowest 52% of atoms held and Si outermost. In rev-vdW-DF2 it had the lowest surface energy of 24 endings of 6 low-index faces that aren't polar, each in its smallest cell, at chemical potentials midway between those of the film's equilibria with its two neighbouring solids. In rev-vdW-DF2's tests of this slab with Cl, CO and an adatom, a finer k-mesh than the energies' moved an energy of adsorption by up to 0.009 eV (0.6%), a wider cell (where the site was the same) by 0.01 eV (0.7%), and more held layers by 0.06 eV (3.8%), where the percentages are of those energies' mean size.", "method": "Plane-wave PAW DFT. rev-vdW-DF2 made the structures and vibrations, from starts that learned potentials proposed, and r²SCAN+rVV10, optB88-vdW and RPBE are single points on those structures. optB88-vdW is close kin to rev-vdW-DF2, so their agreement shows little, and RPBE has no dispersion, so it binds large fragments too weakly. A star marks what is adsorbed. Each fragment is alone in its cell on a clean face, where a film that grows is crowded and rough. Energies are electronic, with no zero-point energy unless they say so. The slab is Ta27Si60, with its lowest 45 atoms held, in a cell of 1.53 nm² by 25 Å, with a dipole correction. Its k-mesh is 2×2 shifted for structures and 3×3 shifted for energies, which are extrapolated from a Gaussian smearing of 0.2 eV. Each energy had a search for lower electronic states. rev-vdW-DF2's also tested for a magnet, and the other methods have spin only where it found one. Free molecules and solids were relaxed in rev-vdW-DF2 too, in cells and meshes of their own, and each method has one cutoff for them and the slab. Atoms count as bonded within 1.22 times the sum of their covalent radii plus 0.1 Å, and hollows of different stacking aren't told apart. Wavenumbers are with the slab held still, so by the reduced mass the stretch of a bond to one of its atoms is too low, by up to about half where that atom is much the lighter.", "search": "The learned potential PET-MAD relaxed 112 starts, which were made by docking it at random sites. It then tried 96 changes to the lowest. Another learned potential relaxed 144 more starts. DFT relaxed 5 of the proposed structures.", "known_errors": ["Against 9 binding energies of H, O and small molecules on Ru, Rh and Ir, derived from measurements, the mean absolute error was 0.33 eV (29% of the mean size) in rev-vdW-DF2, 0.49 (43%) in r²SCAN+rVV10, 0.33 (29%) in optB88-vdW and 0.29 (25%) in RPBE. In rev-vdW-DF2, all of them were too strong. RPBE's error is mostly that of NH₃ and two alkanes, which it binds too weakly or not at all. In rev-vdW-DF2, 7 differences between them of over 0.2 eV (0.61 on average) were 25% off, and 100% had the right sign. So rev-vdW-DF2 missed our pass mark (0.2 eV and 25%, with differences under 50% off and 85% right in sign). Trends between faces are barely tested. No measured case had a halogen, a precursor or a large ligand, or was on Mo or a compound.", "A random 75 early fragments were searched again, about three times as hard and from another seed. In rev-vdW-DF2 that found a state over 0.1 eV lower (3% of a mean formation energy) in 6 of them, by at most 0.8 eV. The larger ones among them had had about 50 to 65 starts on PET-MAD, where later ones have 112."], "first_starts_that_became_something_else_on_PET-MAD": {"SiClOCH3* + Cl*": 17, "CH3O* + SiCl* + Cl*": 1, "SiOCH3* + 2 Cl*": 1}, "formation_energy_eV": {"reaction": "CH4(g) + H2O(g) + SiH4(g) + 2 HCl(g) → SiCl2OCH3* + 4.5 H2(g)", "rev-vdW-DF2": -2.7, "r²SCAN+rVV10": -2.77, "optB88-vdW": -2.81, "RPBE": -1.22, "range": "1.59 eV, 67% of their mean size (0.11 eV without RPBE)", "signs": "agree"}, "in_rev-vdW-DF2": {"bonded": "O to 1 Si; Si to 1 Si and 1 Ta", "bonds_to_the_slab_Å": {"O5–Si(s)": [1.81], "Si6–Ta(s)": [2.6], "Si6–Si(s)": [2.68]}, "own_bonds_Å": {"C1–H2": 1.1, "C1–H3": 1.1, "C1–H4": 1.1, "C1–O5": 1.46, "O5–Si6": 1.83, "Si6–Cl7": 2.09, "Si6–Cl8": 2.1}, "bader_charge_e": -0.66, "bader_charges_e": {"C1": 0.41, "H2": 0.06, "H3": 0.06, "H4": 0.05, "O5": -1.44, "Si6": 1.69, "Cl7": -0.74, "Cl8": -0.75}, "work_function_eV": {"clean": 4.94, "with_it": 4.77}, "d_band_centre_of_the_bonded_atoms_when_clean_eV": 0.62, "largest_move_of_a_slab_atom_Å": 0.19, "poses_and_their_eV_above_it_on_the_structures_mesh": [["O to 1 Si; Si to 1 Si and 1 Ta", 0.0], ["O to 1 Si; Si to 1 Si and 1 Ta", 0.06], ["O to 1 Si; Si to 1 Si and 1 Ta", 0.08], ["O to 1 Ta; Si to 1 Si and 1 Ta", 0.22], ["O to 1 Si; Si to 1 Si and 1 Ta; Cl to 1 Ta", 0.46]], "structure_Å": "C1 0.00 0.00 2.71; H2 0.97 0.50 2.84; H3 -0.58 0.01 3.64; H4 0.13 -1.02 2.34; O5 -0.77 0.73 1.70; Si6 -1.60 2.35 1.75; Cl7 -2.93 2.03 3.33; Cl8 -0.05 3.42 2.70; Si(s) -0.74 0.61 -0.10; Ta(s) -2.29 2.61 -0.74"}, "run_times": ["a search for a fragment's poses with the learned potential PET-MAD (95 atoms): 547 s on 16 vCPUs (AMD EPYC).", "relaxations with a learned potential, and not DFT (95 atoms): 20 s on one shared H100.", "rev-vdW-DF2 relaxation of a slab, 6 runs (87 to 95 atoms): 36 to 235 s each on 16 vCPUs (AMD EPYC).", "rev-vdW-DF2 single point on a slab, with a search for lower electronic states, 3 runs (87 to 95 atoms): 24 to 410 s each on 16 vCPUs (AMD EPYC).", "r²SCAN+rVV10 single point on a slab, with a search for lower electronic states, 2 runs (87 to 95 atoms): 135 to 296 s each on 16 vCPUs (AMD EPYC).", "optB88-vdW single point on a slab, with a search for lower electronic states, 2 runs (87 to 95 atoms): 43 to 241 s each on 16 vCPUs (AMD EPYC, Intel Xeon).", "RPBE single point on a slab, with a search for lower electronic states, 2 runs (87 to 95 atoms): 48 to 103 s each on 16 vCPUs (AMD EPYC, Intel Xeon).", "rev-vdW-DF2 force constants of an adsorbate by finite differences in the DFT code, 2 runs (95 atoms): 551 to 1,360 s each on 16 vCPUs (AMD EPYC, Intel Xeon)."]}